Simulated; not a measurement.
{"title": "ClF₃ breaking its Cl–F bond, on a free monolayer of MoSe₂", "sort": "an etchant's dissociation", "process": "chemical etching, by neutral molecules or atoms in a vacuum, with no ions, light or solvent", "equation": "the surface + ClF₃(g) → ClF₂ (near the surface, with no covalent bond to it) + F (on 1 Se), where the ClF₂ is held as an anion, with a Bader charge of -0.8", "notation": "A star marks an atom that is bound to the rest of the solid, a dot a dangling bond, and (g) one molecule or atom in the gas.", "surface": "a free monolayer of MoSe₂.", "molecules": ["ClF₃, chlorine trifluoride"], "series": [{"series": "A molecule breaks one of its bonds on a bare surface (the surface: a free monolayer of MoSe₂)", "what_changes": "the etchant", "here": "ClF₃"}, {"series": "A molecule breaks one of its bonds on a bare surface (the etchant: ClF₃)", "what_changes": "the surface and its site", "here": "a free monolayer of MoSe₂"}], "method": {"slab": "The sheet has the bulk crystal's lattice, and one atom is held so that it can't drift. For this record DFT relaxed all but the 1 held atoms of the slab's 48 (Mo₁₆Se₃₂), in a periodic cell of 13.22 by 13.22 Å at 120° (1.51 nm²) that is 20 Å high. The cell's sides and the held atoms' places were set beforehand, with our DFT code, another plane-wave PAW code.", "dft": "Plane-wave PAW DFT in VASP 6.6.1, with a cutoff of 500 eV, a 2×2 mesh of k-points shifted from Γ by 0.5 and 0.5 of a step, Gaussian smearing of 0.01 eV and a dipole correction. Each gas is one molecule in a box, at the same cutoff. The PAW datasets are VASP's Cl_h, F_GW_new, Mo_sv_GW and Se_GW, whose projectors are applied in real space on slabs. Structures were converged on r²SCAN+rVV10's own forces, to 0.03 eV/Å unless a doubt says otherwise, by our optimiser, in which a learned potential only chooses the next point. Each energy is then a single point from a fresh start, with its total moment held at a whole number. Where a closed shell on a slab had orbitals that polarise easily, or a narrow gap, a start with opposed moments was tried too, and a triplet if that won, if the gap was narrow or, in r²SCAN+rVV10, if one atom had filled and empty levels close together. A molecule with a small gap was tried at other total moments. Other methods began from r²SCAN+rVV10's moments, and on a slab kept an open shell's total. The lowest state is given, and that search can miss a lower one. The values in HSE06-D3(BJ), rev-vdW-DF2 and RPBE are such single points on r²SCAN+rVV10's structures, and not those methods' own minima or saddles. RPBE has no dispersion term, so can put a state that dispersion binds, as it does a large adsorbed molecule, far too high. Short launches in RPBE start each run, seed its spins, and print the charges of r²SCAN+rVV10's orbitals, which they then hold still. Their energies and forces, of which VASP can warn, aren't used. HSE06's exact exchange is on VASP's coarser grid (PRECFOCK = Fast), which by an estimate puts about 1% of such cases off by 0.02 to 0.05 eV, or over 10% of a small value.", "search": "Paths were searched with the potential PET-MAD (PET-MAD-S 1.6, learned from r²SCAN without spin), with D3(BJ) added. From 4 choices of reacting atoms it relaxed 112 poses with the bonds half made, tried to climb from 16 of them to saddles, and drove the bonds from 10 other starts, and found 21 paths, repeats included. The choices were of these sorts: with only F drawn to Se; with F drawn to Se and Cl to Se. 6 of the lowest paths were then tried in DFT. The record gives one that runs downhill from the gas if there is one, and otherwise the lowest, preferring those without side reactions. Each saddle has a negative curvature in DFT, and was followed down on both sides. A lower path, or another reaction altogether, may exist. Any barrier between the gas and the path's start wasn't searched for in DFT. Beside those counts, a second search from 40 new starts, with another learned potential, offered DFT two further paths. The lowest product was sought from poses of the whole gas, and then by 150 relaxations in another learned potential, with the fragments set down at random sites or as in like cases' products. DFT relaxed 4 of the forms that those searches gave. The times that are listed leave out those searches' runs on the potentials.", "zero_point_terms": "They are harmonic, from the vibrations of 8 atoms at and around the reacting bonds, with all the others held. DFT's are from central differences of 0.03 Å, which soften the turning of an X–H, so that a free H₂'s or HF's reads up to about 200i cm⁻¹. "}, "known_errors": ["This sort of step hasn't been checked against measurements. Where 17 saddles from the same search were set against experiments, mostly for small molecules on silicon and metals, r²SCAN+rVV10's energy from the gas was off by 0.38 eV on average (70% of their mean size), and too low in 16. These checks, and any counts of repeated searches, are from calculations in our DFT code, another code. The quickest 26 of 28 steps that were searched afresh in both codes had the same sort of outcome, though in one a search found only a part of the path. Their r²SCAN+rVV10 barriers and other energies differed by a mean 0.018 eV (under 2%), and by at most 0.05 eV but for two reaction energies (0.13 and 0.28 eV), whose searches probably found different products. The other 2 weren't compared.", "In a random 44 steps with a whole barrier, a harder search from another seed moved that by a mean 0.04 eV (3%), and lowered no highest saddle by over 0.05 eV, but in two it found only a barrier 0.3 or 0.5 eV (5 or 48%) higher. Of eight with a partial or stray path, it lowered one by 1.05 eV (75% of those barriers' mean). Of 11 with no barrier, it gave a saddle in one. ", "Energies are electronic ones, extrapolated to no smearing, with no zero-point, thermal or entropy terms and no spin–orbit coupling. They hold for this slab and coverage, and the slab's size wasn't varied for this case.", "The usual search tries only some starts, at nearby pairs of sites, so for a dissociation it can miss a much easier route, such as an attack from another side or by a farther atom."], "reacting_bonds": {"mechanism_searched": "One Cl–F bond parts. The halves were drawn towards open atoms of the surface, but are free to end anywhere, or to part further.", "site_and_mechanism": "with only F drawn to Se", "bonds_to_break": ["F51–Cl49"], "pairs_that_the_search_drew_together": ["Se33–F51"]}, "outcome": "One saddle was found on the path.", "values": [{"quantity": "barrier", "definition": "The energy of the saddle less that of the path's start.", "eV": {"r²SCAN+rVV10": 0.23, "HSE06-D3(BJ)": 0.41, "rev-vdW-DF2": 0.13, "RPBE": 0.04}, "agreement": "The slab's 3 methods with dispersion span 0.28 eV, or 122% of r²SCAN+rVV10's value.", "zero_point_term_to_add_eV": {"r²SCAN+rVV10": -0.03}}, {"quantity": "saddle's energy from the gas", "definition": "The energy of the saddle less that of the reactants apart. It's negative where the saddle lies below the gas's level.", "eV": {"r²SCAN+rVV10": -0.21, "HSE06-D3(BJ)": 0.07, "rev-vdW-DF2": -0.37, "RPBE": 0.03}, "agreement": "The slab's 3 methods with dispersion disagree on the sign, and span 0.44 eV, or 210% of r²SCAN+rVV10's value.", "zero_point_term_to_add_eV": {"r²SCAN+rVV10": -0.03}}, {"quantity": "reverse barrier", "definition": "The energy of the saddle less that of the path's end.", "eV": {"r²SCAN+rVV10": 0.7, "HSE06-D3(BJ)": 0.93, "rev-vdW-DF2": 0.67, "RPBE": 0.41}, "agreement": "The slab's 3 methods with dispersion span 0.26 eV, or 37% of r²SCAN+rVV10's value.", "zero_point_term_to_add_eV": {"r²SCAN+rVV10": -0.01}}, {"quantity": "adsorption energy", "definition": "The energy of the path's start less that of the reactants apart. It's negative where the gas binds, before it reacts. Only places near the reacting sites were searched.", "eV": {"r²SCAN+rVV10": -0.43, "HSE06-D3(BJ)": -0.34, "rev-vdW-DF2": -0.5, "RPBE": -0.01}, "agreement": "The slab's 3 methods with dispersion agree on the sign, and span 0.16 eV, or 37% of r²SCAN+rVV10's value.", "zero_point_term_to_add_eV": {"r²SCAN+rVV10": 0.0}}, {"quantity": "reaction energy", "definition": "The energy of the path's end less that of the reactants apart. It's negative where the step releases energy. The product is the minimum in which this path ends, and may not be the lowest.", "eV": {"r²SCAN+rVV10": -0.9, "HSE06-D3(BJ)": -0.86, "rev-vdW-DF2": -1.04, "RPBE": -0.38}, "agreement": "The slab's 3 methods with dispersion agree on the sign, and span 0.18 eV, or 20% of r²SCAN+rVV10's value. RPBE, without dispersion, has the same sign as r²SCAN+rVV10.", "zero_point_term_to_add_eV": {"r²SCAN+rVV10": -0.02}}], "rate_constants": {"about": "log₁₀ of rates in s⁻¹ over one saddle at one site, by harmonic transition-state theory. Each takes its method's energies, and r²SCAN+rVV10's quantum vibrations of the atoms that the zero-point terms cover, with those under 50 cm⁻¹ raised to that. The spread is that of the methods with dispersion. It isn't the whole error, since tunnelling, other paths, anharmonic motion and the other atoms' entropy are left out. None is given where a barrier is too low for the theory, or from a molecule that the method binds by under 3kT. They haven't been checked against measurements, and aren't rates of growth or etching.", "tables": [{"of": "From the gas over the saddle. It's for a free site and an ideal gas at 1 Torr, and holds while adsorbed molecules mostly desorb again. None is given where they would mostly fill the site.", "rates": [{"celsius": 25, "log10_per_second": {"r²SCAN+rVV10": null, "HSE06-D3(BJ)": 0.2, "rev-vdW-DF2": null, "RPBE": 0.9}}, {"celsius": 250, "log10_per_second": {"r²SCAN+rVV10": 3.7, "HSE06-D3(BJ)": 1.1, "rev-vdW-DF2": null, "RPBE": 1.5}}, {"celsius": 600, "log10_per_second": {"r²SCAN+rVV10": 3.3, "HSE06-D3(BJ)": 1.8, "rev-vdW-DF2": 4.3, "RPBE": 2.0}, "spread_in_decades": 2.5}]}, {"of": "From the path's start over the saddle. The molecule can desorb instead, so this doesn't rank gases by how readily they react.", "rates": [{"celsius": 25, "log10_per_second": {"r²SCAN+rVV10": 9.0, "HSE06-D3(BJ)": 6.0, "rev-vdW-DF2": 10.8, "RPBE": null}, "spread_in_decades": 4.8}, {"celsius": 250, "log10_per_second": {"r²SCAN+rVV10": 10.6, "HSE06-D3(BJ)": 8.9, "rev-vdW-DF2": 11.6, "RPBE": null}, "spread_in_decades": 2.7}, {"celsius": 600, "log10_per_second": {"r²SCAN+rVV10": 11.5, "HSE06-D3(BJ)": 10.5, "rev-vdW-DF2": 12.1, "RPBE": null}, "spread_in_decades": 1.6}]}, {"of": "Backwards from the path's end over the saddle.", "rates": [{"celsius": 25, "log10_per_second": {"r²SCAN+rVV10": 0.8, "HSE06-D3(BJ)": -3.2, "rev-vdW-DF2": 1.3, "RPBE": 5.7}, "spread_in_decades": 4.5}, {"celsius": 250, "log10_per_second": {"r²SCAN+rVV10": 5.9, "HSE06-D3(BJ)": 3.6, "rev-vdW-DF2": 6.1, "RPBE": 8.7}, "spread_in_decades": 2.5}, {"celsius": 600, "log10_per_second": {"r²SCAN+rVV10": 8.6, "HSE06-D3(BJ)": 7.2, "rev-vdW-DF2": 8.7, "RPBE": 10.2}, "spread_in_decades": 1.5}]}]}, "notes": ["Where two minima follow each other on the path, the saddle between them wasn't located. They can differ in conformation or in bonding.", "A separate search over sites and conformers found no product of this equation alone that lies more than 0.05 eV below this path's.", "In the potential, 1 of the 21 paths that were found reached the product with no saddle."], "states": {"about": "All of these are r²SCAN+rVV10's, unless a key names another method. An atom's number is its place in the cell, and a bonded neighbour is any atom within about 1.3 times the sum of the covalent radii, which at a saddle can be a mere contact. Energies count from the surface before the step, with any arriving gas far away. An imaginary wavenumber is from DFT's curvature along a direction that the optimiser's model gave, so its size is roughly a lower limit. A slab's gap and edges are those of the whole thin slab at its k-points, surface states and underside included, so they aren't the material's own. Those points omit Γ, so they can overstate even the slab's gap, and serve only to compare states. Where a molecule has no bound empty level, its LUMO is a state of its box. The dipole is the whole cell's, and is positive where its positive end is on top. Bader's charges are from VASP's smooth valence density, in basins that critic2 found, and in tests lay up to 0.23 e from those of our DFT code (about 6% of Si's, and 10% of H's). ", "in_order": [{"state": "the surface before the step", "is": "a minimum", "bonded_neighbours_Å": {"Se33": "Mo21 2.53, Mo20 2.53, Mo17 2.53"}, "bader_charges_e": {"Se33": -0.52}, "gap_eV": {"r²SCAN+rVV10": 1.66, "HSE06-D3(BJ)": 2.01}, "band_edges_from_the_vacuum_eV": {"r²SCAN+rVV10": {"highest_filled": -5.63, "lowest_empty": -3.97}, "HSE06-D3(BJ)": {"highest_filled": -5.75, "lowest_empty": -3.74}}, "dipole_e_Å": 0.0}, {"state": "the arriving gas", "is": "a molecule of ClF₃", "lengths_Å": {"F51–Cl49": 1.61}, "bonded_neighbours_Å": {"Cl49": "F51 1.61, F50 1.72, F52 1.72", "F51": "Cl49 1.61"}, "bader_charges_e": {"Cl49": 1.3, "F51": -0.36}, "homo_lumo_gap_eV": {"r²SCAN+rVV10": 3.45, "HSE06-D3(BJ)": 5.15}}, {"state": "the path's start", "is": "a minimum", "energy_eV": -0.43, "lengths_Å": {"F51–Cl49": 1.66, "Se33–F51": 6.33}, "bonded_neighbours_Å": {"Se33": "Mo20 2.53, Mo21 2.53, Mo17 2.53", "Cl49": "F51 1.66, F52 1.75, F50 1.75", "F51": "Cl49 1.66"}, "bader_charges_e": {"Se33": -0.52, "Cl49": 1.14, "F51": -0.37, "sum over the atoms from the gas": -0.23}, "gap_eV": {"r²SCAN+rVV10": 1.26, "HSE06-D3(BJ)": 1.76}, "dipole_e_Å": -0.44}, {"state": "intermediate 1", "is": "a minimum", "energy_eV": -0.25, "lengths_Å": {"F51–Cl49": 1.62, "Se33–F51": 3.47}}, {"state": "the saddle", "is": "a saddle", "energy_eV": -0.21, "lengths_Å": {"F51–Cl49": 1.82, "Se33–F51": 2.41}, "bonded_neighbours_Å": {"Se33": "Mo21 2.50, Mo17 2.50, Mo20 2.51", "Cl49": "F52 1.74, F50 1.74, F51 1.82", "F51": "Cl49 1.82"}, "bader_charges_e": {"Se33": -0.38, "Cl49": 1.01, "F51": -0.4, "sum over the atoms from the gas": -0.36}, "gap_eV": {"r²SCAN+rVV10": 0.49, "HSE06-D3(BJ)": 0.8}, "dipole_e_Å": -0.41}, {"state": "the path's end", "is": "a minimum", "energy_eV": -0.9, "lengths_Å": {"F51–Cl49": 3.97, "Se33–F51": 1.76}, "bonded_neighbours_Å": {"Se33": "F51 1.76, Mo17 2.45, Mo21 2.45, Mo20 2.45", "Cl49": "F50 1.77, F52 1.99", "F51": "Se33 1.76"}, "bader_charges_e": {"Se33": 0.16, "Cl49": 0.3, "F51": -0.55, "sum over the atoms from the gas": -1.39}, "gap_eV": {"r²SCAN+rVV10": 1.09, "HSE06-D3(BJ)": 1.64}, "dipole_e_Å": -1.14}]}, "structures": {"about": "Positions in Å of the reacting groups and the atoms that hold them, with the vacuum along +z. The minima and saddles are r²SCAN+rVV10's. The slab is periodic in its plane, so two bonded atoms may be printed a cell apart.", "the path's start": "Mo17 0.00 1.91 7.66; Mo20 1.65 -0.96 7.66; Mo21 3.31 1.91 7.66; Se33 1.65 0.95 9.32; Cl49 1.65 6.07 12.06; F50 3.40 6.04 12.09; F51 1.65 5.57 13.65; F52 -0.10 6.08 12.10", "the saddle": "Mo17 -0.01 1.92 7.65; Mo20 1.65 -0.97 7.65; Mo21 3.31 1.92 7.65; Se33 1.65 0.96 9.26; Cl49 2.16 3.05 12.88; F50 3.87 2.81 12.63; F51 1.89 1.96 11.44; F52 0.44 3.20 12.98", "the path's end": "Mo17 -0.09 1.95 7.58; Mo20 1.65 -1.05 7.59; Mo21 3.39 1.96 7.60; Se33 1.64 0.96 8.99; Cl49 1.67 4.71 11.93; F50 3.13 3.86 12.44; F51 1.64 0.92 10.75; F52 0.05 5.66 11.25"}, "run_times": ["search for the step's paths with the learned potential PET-MAD and D3(BJ) (52 atoms): 1,336 s on 16 vCPUs (AMD EPYC).", "starts for a second search with the learned potential PET-MAD and D3(BJ) (52 atoms): 120 s on 8 vCPUs (AMD EPYC).", "searches for saddles and their ends with a learned potential, and not DFT (52 atoms): 55 s on one shared H100.", "single points on a second search's paths with the learned potential PET-MAD and D3(BJ) (52 atoms): 35 s on 4 vCPUs (AMD EPYC).", "r²SCAN+rVV10 relaxation in VASP, with the learned potential PET-MAD choosing the steps, 8 runs (48 to 52 atoms): 586 to 1,604 s each on 32 vCPUs (AMD EPYC, Intel Xeon).", "r²SCAN+rVV10 single point in VASP, after a rough start in RPBE, 12 runs (48 to 52 atoms): 1,596 to 5,380 s each on 32 vCPUs (AMD EPYC, Intel Xeon).", "r²SCAN+rVV10 relaxation of a molecule in VASP, with the learned potential PET-MAD choosing the steps (4 atoms): 225 s on 8 vCPUs (Intel Xeon).", "r²SCAN+rVV10 single point of a molecule in VASP, after a rough start in RPBE (4 atoms): 160 s on 8 vCPUs (AMD EPYC).", "r²SCAN+rVV10 search for saddles and their ends in VASP, with the learned potential PET-MAD choosing the steps (52 atoms): 55,602 s on 32 vCPUs (Intel Xeon).", "rev-vdW-DF2 single point of a molecule in VASP, after a rough start in RPBE (4 atoms): 90 s on 8 vCPUs (AMD EPYC).", "RPBE single point of a molecule in VASP, after a rough start in RPBE (4 atoms): 54 s on 8 vCPUs (AMD EPYC).", "HSE06-D3(BJ) single point of a molecule in VASP, after a rough start in RPBE (4 atoms): 32 s on 8 vCPUs (AMD EPYC).", "rev-vdW-DF2 single point in VASP, after a rough start in RPBE, 4 runs (48 to 52 atoms): 909 to 1,332 s each on 16 vCPUs (AMD EPYC, Intel Xeon).", "RPBE single point in VASP, after a rough start in RPBE, 4 runs (48 to 52 atoms): 646 to 882 s each on 16 vCPUs (AMD EPYC, Intel Xeon).", "HSE06-D3(BJ) single point in VASP, after a rough start in RPBE, 4 runs (48 to 52 atoms): 7,599 to 14,807 s each on 32 vCPUs (AMD EPYC, Intel Xeon).", "r²SCAN+rVV10 force constants by finite differences in VASP, 4 runs (48 to 52 atoms): 2,944 to 10,221 s each on 32 vCPUs (AMD EPYC).", "r²SCAN+rVV10 force constants by finite differences in VASP (4 atoms): 661 s on 8 vCPUs (AMD EPYC)."]}